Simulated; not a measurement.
{"reaction": "V(OiPr)4 → V(OiPr)3 + OiPr", "what": "Loss of OiPr from tetraisopropoxovanadium as a radical, in the gas", "ligands": {"OiPr": "isopropoxo"}, "about": "Each species is calculated as one uncharged molecule in vacuum, in its lowest form found, whatever its form in a real solid, liquid or vapour. Molecules are chosen to fill series, and some have never been made.", "series": ["Loss of OiPr from M(OiPr)4 as a radical, in the gas", "Loss of X from VX4 as a radical, in the gas"], "method": {"program": "The DFT code, in Gaussian basis sets, with all electrons and scalar relativity (X2C).", "structures": "Shapes, conformers and spins were searched with the learned potential OrbMol-v2. The lowest few of each spin were then relaxed in PBE0-D3(BJ), which also gave the harmonic vibrations. That used x2c-TZVPPall on C and H, and the energies' basis on other atoms.", "energies": "Single points on those structures, each with a search for lower electronic states, in x2c-TZVPPall (quadruple zeta from K on) with added diffuse functions, and with no counterpoise correction. Open shells are unrestricted, and so is a singlet where that lowers it. Each species has the spin that is lowest in ωB97M-V, which is the main method. ωB97M(2) is a double hybrid. Its second-order term can fail badly for a partly filled d shell, above all in the first row.", "thermal_terms": "An ideal gas at 1 bar, of rigid rotors with PBE0-D3(BJ)'s unscaled harmonic vibrations. The entropy of modes under about 100 cm⁻¹ is damped by Grimme's formula. Only one conformer counts, so entropies and free energies of floppy molecules are rough. All the methods share these terms, and the spin–orbit shift.", "charges_and_bond_orders": "Intrinsic charges and spin populations come from the DFT code's own form of intrinsic atomic orbitals, and bond orders are Wiberg–Mayer indices in similar orbitals.", "spin_orbit_coupling": "Only degenerate radicals' first-order lowering is counted, from their PBE0 orbitals, or for a free atom from the DFT code's built-in PBE atom."}, "check_against_measurements": "This reaction counts as unchecked, as the check had too few cases like it. On 30 measured transition metals' bond enthalpies (nearly all to F, Cl or methyl, and none of them to Zr or Hf), ωB97M-V is off by a mean of 18 kJ/mol (4.8%), and passes the marks that were set beforehand.", "check_of_the_search": "Of 139 random reactions that were searched again, with 2.5 times the effort and other random starts, 0 of 263 species and 2 of 32 saddles came out over 4 kJ/mol lower. The largest fall in a barrier was 41 kJ/mol (13%). The reaction enthalpies moved by a mean of 0.1 kJ/mol (0.04%). That leaves out 1 whose repeat hadn't ended.", "products_less_reactants": {"enthalpy_at_298_K_kJ_per_mol": {"ωB97M-V": 340.4, "PBE0-D3(BJ)": 339.1, "r²SCAN-D4": 370.3, "ωB97M(2)": 374.5}, "agreement": "The 4 values agree on its sign. They span 35 kJ/mol, or 10% of ωB97M-V's.", "its_parts_kJ_per_mol": {"ωB97M-V electronic energy": 352.0, "spin–orbit shift": 0.0, "PBE0-D3(BJ) zero-point energy": -13.1, "heating to 298 K": 1.5}, "PBE0-D3(BJ)_entropy_at_298_K_J_per_mol_K": 220, "ωB97M-V_Gibbs_energy_at_1_bar_kJ_per_mol": {"298 K": 275, "500 K": 229, "700 K": 183}, "D3(BJ)_dispersion's_part_of_PBE0's_value_kJ_per_mol": 19.9}, "the_broken_bond_in_PBE0-D3(BJ)": {"ligand": "OiPr", "distances_Å": {"V–O": 1.785}, "bond_order": 0.9, "relaxed_force_constant_N_per_m": 367, "ligand's_intrinsic_charge_e": -0.39, "ligand's_Bader_charge_e": -0.55, "electronic_energy_to_part_the_unrelaxed_fragments_kJ_per_mol": 407, "their_relaxation_afterwards_kJ_per_mol": {"the rest": -50, "the ligand": -6}}, "ceilings_on_the_rate": {"method": "A rough ceiling, as no path was searched: the equilibrium constant, times the rate at which the two products would rejoin if every collision of hard spheres 5 Å across did so, and at most kT/h. A barrier to rejoining, a change of spin or the need to line up makes the real rate lower, perhaps by powers of ten. It's the forward rate alone, in the high-pressure limit, so a small molecule at a reactor's pressure can be far slower, and a surface far faster. The rates aren't checked against measurements, and an error of 10 kJ/mol changes one 8-fold at 300 °C. The methods share their entropies, whose error can be tenfold too, and isn't in the spread.", "200 °C": {"log10_of_the_rate_per_s": {"ωB97M-V": -16.2, "PBE0-D3(BJ)": -16.1, "r²SCAN-D4": -19.5, "ωB97M(2)": -20.0}, "spread_across_methods_in_powers_of_ten": 3.9, "in_ωB97M-V": {"set_by": "the products' parting", "ΔH_kJ_per_mol": 339, "log10_of_the_prefactor_of_exp(−ΔH/RT)_per_s": 21.2}}, "300 °C": {"log10_of_the_rate_per_s": {"ωB97M-V": -9.6, "PBE0-D3(BJ)": -9.5, "r²SCAN-D4": -12.4, "ωB97M(2)": -12.7}, "spread_across_methods_in_powers_of_ten": 3.2, "in_ωB97M-V": {"set_by": "the products' parting", "ΔH_kJ_per_mol": 338, "log10_of_the_prefactor_of_exp(−ΔH/RT)_per_s": 21.2}}, "400 °C": {"log10_of_the_rate_per_s": {"ωB97M-V": -5.0, "PBE0-D3(BJ)": -4.9, "r²SCAN-D4": -7.4, "ωB97M(2)": -7.7}, "spread_across_methods_in_powers_of_ten": 2.7, "in_ωB97M-V": {"set_by": "the products' parting", "ΔH_kJ_per_mol": 337, "log10_of_the_prefactor_of_exp(−ΔH/RT)_per_s": 21.1}}}, "species": [{"species": "V(OiPr)4", "name": "tetraisopropoxovanadium", "formula": "C12H28O4V", "spin": "doublet", "⟨S²⟩_in_ωB97M-V": 0.756, "starts_relaxed": {"by the learned potential": 56, "by DFT, until clearly higher": 2}, "in_PBE0-D3(BJ)": {"bonds_to_the_centre": [{"ligand": "OiPr", "count": 2, "distances_Å": {"V–O": 1.785}, "bond_order": 0.9, "relaxed_force_constant_N_per_m": 367, "ligand's_intrinsic_charge_e": -0.39}, {"ligand": "OiPr", "count": 2, "distances_Å": {"V–O": 1.765}, "bond_order": 0.95, "relaxed_force_constant_N_per_m": 387, "ligand's_intrinsic_charge_e": -0.36}], "angles_degrees": {"O–V–O": [104, 109, 110, 114]}, "centre's_charge_e": {"intrinsic": 1.5, "Bader": 2.16}, "centre's_intrinsic_spin_population": 1.02, "dipole_moment_D": 1.64, "highest_filled_level_eV": -6.06, "orbital_gap_eV": 4.58, "zero_point_energy_kJ_per_mol": 1032.2, "entropy_at_298_K_J_per_mol_K": 684, "strongest_harmonic_infrared_bands_[cm⁻¹,km/mol]": [[701, 224], [1009, 373], [1016, 482], [1146, 367], [3132, 276]], "atoms_Å": "V 0.000 0.000 0.000; C -2.917 2.266 -1.011; C -1.608 1.732 -1.556; C -1.600 1.661 -3.070; O -1.387 0.435 -1.035; H -3.739 1.613 -1.312; H -3.115 3.271 -1.389; H -2.892 2.306 0.079; H -0.795 2.401 -1.233; H -1.759 2.649 -3.507; H -0.647 1.274 -3.432; H -2.394 0.996 -3.415; C 2.759 -1.533 -1.874; C 1.858 -0.346 -2.145; C 2.525 0.708 -3.005; O 1.489 0.250 -0.914; H 2.256 -2.254 -1.229; H 3.033 -2.031 -2.807; H 3.673 -1.203 -1.375; H 0.952 -0.698 -2.659; H 2.808 0.292 -3.974; H 1.853 1.551 -3.172; H 3.424 1.080 -2.508; C -0.668 -3.725 -0.894; C -1.277 -2.580 -0.109; C -2.063 -3.062 1.094; O -0.236 -1.728 0.335; H 0.021 -4.290 -0.264; H -1.446 -4.402 -1.254; H -0.116 -3.348 -1.757; H -1.945 -2.009 -0.766; H -1.409 -3.608 1.778; H -2.497 -2.219 1.633; H -2.874 -3.726 0.785; C -1.334 2.385 2.913; C -1.150 0.959 2.438; C -0.829 0.004 3.569; O -0.094 0.936 1.493; H -1.554 3.047 2.074; H -0.421 2.738 3.397; H -2.155 2.449 3.630; H -2.076 0.629 1.946; H 0.082 0.323 4.079; H -1.644 -0.021 4.295; H -0.673 -1.005 3.184"}}, {"species": "V(OiPr)3", "name": "triisopropoxovanadium", "formula": "C9H21O3V", "spin": "triplet", "⟨S²⟩_in_ωB97M-V": 2.01, "spins_tried": ["singlet", "triplet"], "electronic_energies_of_other_low_spins_over_this_one_kJ_per_mol": {"broken-symmetry singlet (a mixture of spins, with ⟨S²⟩ = 0.71 in ωB97M-V)": {"ωB97M-V": 24.1, "PBE0-D3(BJ)": 31.0, "r²SCAN-D4": 23.6, "ωB97M(2)": 21.1}}, "starts_relaxed": {"by the learned potential": 106, "by DFT, until clearly higher": 4}, "in_PBE0-D3(BJ)": {"bonds_to_the_centre": [{"ligand": "OiPr", "count": 2, "distances_Å": {"V–O": 1.767}, "bond_order": 0.92, "relaxed_force_constant_N_per_m": 268, "ligand's_intrinsic_charge_e": -0.42}, {"ligand": "OiPr", "count": 1, "distances_Å": {"V–O": 1.805}, "bond_order": 0.85, "relaxed_force_constant_N_per_m": 347, "ligand's_intrinsic_charge_e": -0.46}], "angles_degrees": {"O–V–O": [114, 131]}, "centre's_charge_e": {"intrinsic": 1.29, "Bader": 1.82}, "centre's_intrinsic_spin_population": 2.07, "dipole_moment_D": 2.26, "highest_filled_level_eV": -5.66, "orbital_gap_eV": 4.46, "zero_point_energy_kJ_per_mol": 771.1, "entropy_at_298_K_J_per_mol_K": 603, "strongest_harmonic_infrared_bands_[cm⁻¹,km/mol]": [[618, 158], [1048, 298], [1173, 527], [1193, 247], [3128, 151]], "atoms_Å": "V 0.000 0.000 0.000; C -0.654 1.148 -3.336; C 0.745 1.190 -2.750; C 1.300 2.601 -2.697; O 0.753 0.638 -1.465; H -0.663 1.544 -4.353; H -1.030 0.124 -3.362; H -1.334 1.749 -2.727; H 1.407 0.575 -3.375; H 2.294 2.602 -2.250; H 0.651 3.238 -2.092; H 1.367 3.029 -3.699; C -3.362 -1.791 0.999; C -2.281 -2.113 -0.015; C -2.767 -1.950 -1.443; O -1.170 -1.298 0.218; H -3.706 -0.762 0.867; H -4.218 -2.459 0.879; H -2.977 -1.898 2.013; H -1.959 -3.153 0.132; H -3.089 -0.920 -1.615; H -3.611 -2.612 -1.645; H -1.968 -2.185 -2.148; C -1.561 2.613 0.901; C -0.610 2.072 1.957; C -1.360 1.561 3.174; O 0.212 1.053 1.450; H -2.262 1.834 0.581; H -2.147 3.447 1.294; H -1.009 2.965 0.027; H 0.051 2.891 2.272; H -2.036 0.753 2.884; H -1.947 2.356 3.638; H -0.658 1.170 3.912"}}, {"species": "OiPr", "name": "isopropoxyl radical", "formula": "C3H7O", "smiles": "CC(C)[O]", "spin": "doublet", "⟨S²⟩_in_ωB97M-V": 0.754}], "run_times": ["search over shapes, conformers and spins, with the learned potential OrbMol-v2, 3 runs (11 to 45 atoms): 14 to 1,098 s each on 4 vCPUs (AMD EPYC).", "PBE0-D3(BJ) relaxations and vibrations, in the DFT code, 2 runs (34 to 45 atoms): 2,857 to 9,057 s each on 16 vCPUs (AMD EPYC).", "single points in four functionals, with PBE0's charges and bond orders, in the DFT code, 3 runs (34 to 45 atoms): 473 to 654 s each on 16 vCPUs (AMD EPYC).", "PBE0-D3(BJ) relaxations and vibrations, in the DFT code (11 atoms): 35 s on 4 vCPUs (AMD EPYC).", "single points in four functionals, with PBE0's charges and bond orders, in the DFT code (11 atoms): 49 s on 4 vCPUs (AMD EPYC).", "PBE0-D3(BJ) single points of the two unrelaxed fragments, in the DFT code (34 atoms): 28 s on 16 vCPUs (AMD EPYC)."]}